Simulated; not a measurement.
{"formula": "Ti2PtCu2AuZn2", "space_group": "P-4m2", "property": "Mössbauer parameters", "of": {"nucleus": "197Au"}, "method": {"name": "r²SCAN", "program": "dft", "known_error": "Those of linear gold(I) were 11 to 38% too small, and those of square-planar gold(III) up to 1.9 mm/s off, most of all where the measured one is near zero."}, "notes": ["Spin–orbit coupling is left out, which can move the gradients at and beside Pt and Au. In our tests it moved some heavy elements' by next to nothing, and Bi's in Bi₂Se₃ by over half.", "The line was fitted to shifts from −1.47 to +2.45 mm/s, so one outside that range may be further off."], "structure": {"cell": {"a": 4.31, "c": 6.21}, "sites": [["Ti", "2g", 0, 0.5, 0.2406], ["Pt", "1a", 0, 0, 0], ["Cu", "1b", 0.5, 0.5, 0], ["Cu", "1d", 0, 0, 0.5], ["Au", "1c", 0.5, 0.5, 0.5], ["Zn", "2g", 0, 0.5, 0.7514]], "relaxed_in": "r²SCAN", "starting_structure": "a calculated one from the Open Quantum Materials Database"}, "values": {"sites": {"Au": {"isomer_shift_mm_per_s": null, "quadrupole_splitting_mm_per_s": -0.08, "Vzz_1e21_V_per_m2": -0.71, "asymmetry": 0, "Vzz_axis": "along c"}}}, "ground_state": {"method": "r²SCAN", "program": "dft", "energy_above_hull_meV_per_atom": 37, "magnetic_order": "none"}, "notes_on_the_results": {"notes": ["The parameters are for atoms at rest. Velocities are for the γ ray of 77.3 keV. The splitting has the sign of eQVzz, for the ground level's tabulated quadrupole moment Q of +547 mb (Stone, IAEA, INDC(NDS)-0833, 2021).", "At Au the isomer shift comes out as +5.04 mm/s.", "By Löwdin's projections in the DFT code, Au's d orbitals hold 9.59 electrons, and dxy + dx²−y² − (dxz + dyz)/2 − dz² is +0.01, with z along the axis of Vzz. These counts move charge from anions to cations, so they compare only between sites with like neighbours, and to about 0.03 electron. A positive imbalance makes Vzz more positive, but uneven p orbitals, which aren't counted, often outweigh it.", "The isomer shift is against a source in Pt, from the density at the nucleus by a straight line that is fitted to the measured shifts of 12 sites. It misses those by nearly a fifth of their range, so the shift isn't given as a value."]}, "run_times": {"this_property": ["r²SCAN single point with electric field gradients (8 atoms, 3,528 k-points): 3.5 min on 4 vCPUs (Intel Xeon).", "r²SCAN single point with electric field gradients on a coarser k-mesh as a check (8 atoms, 1,620 k-points): 28 s on 4 vCPUs (Intel Xeon).", "r²SCAN single point (8 atoms, 768 k-points): 38 s on 4 vCPUs (AMD EPYC).", "Together these used 18 vCPU-minutes."]}}